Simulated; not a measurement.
{"step": "Ni(PF3)* → Ni* + PF3*", "face": "NiAl(110)", "about": "Part of a network of reactions for the thermal atomic layer deposition of NiAl on itself. The slab was cut from the crystal at rev-vdW-DF2's lattice (a = 2.881 Å), and is 6.2 Å thick, with its lowest 50% of atoms held and Al and Ni outermost. In rev-vdW-DF2 it had the lowest surface energy of 8 endings of 5 low-index faces that aren't polar, each in its smallest cell, at chemical potentials midway between those of the film's equilibria with its two neighbouring solids. In rev-vdW-DF2's tests of this slab with Cl, CO and an adatom, a finer k-mesh than the energies' moved an energy of adsorption by up to 0.02 eV (1.2%), a wider cell (where the site was the same) by 0.01 eV (1.1%), and more held layers by 0.04 eV (2.9%), where the percentages are of those energies' mean size.", "method": "Plane-wave PAW DFT in our DFT code. rev-vdW-DF2 made the structures and vibrations, from starts that learned potentials proposed, and r²SCAN+rVV10, optB88-vdW and RPBE are single points on those structures. optB88-vdW is close kin to rev-vdW-DF2, so their agreement shows little, and RPBE has no dispersion, so it binds large fragments too weakly. A star marks what is adsorbed. Each fragment is alone in its cell on a clean face, where a film that grows is crowded and rough. Energies are electronic, with no zero-point energy unless they say so. The slab is Al32Ni32, with its lowest 32 atoms held, in a cell of 0.94 nm² by 25 Å, with a dipole correction. Its k-mesh is 2×2 shifted for structures and 3×3 for energies, which are extrapolated from a Gaussian smearing of 0.2 eV. Each energy had a search for lower electronic states. rev-vdW-DF2's also tested for a magnet, and the other methods have spin only where it found one. Wavenumbers are with the slab held still, so by the reduced mass the stretch of a bond to one of its atoms is too low, by up to about half where that atom is much the lighter. Reactants and products are each at their lowest found, and apart, from runs that aren't among those timed here. Atoms count as bonded within 1.22 times the sum of their covalent radii plus 0.1 Å, and hollows of different stacking aren't told apart.", "search": "The learned potential PET-MAD began 18 scans and 40 guesses with the bonds half made, and refined the lowest, which it also tried at 24 other places. Another learned potential climbed from 32 copies of the lowest tops. DFT tried 1 of the lowest paths, and a lower one may exist. Moves between sites and conformers are taken to be faster than the step. One calculator jumped between all these structures, which is the likely cause of any warning on its trajectory's energy.", "known_errors": ["Against 15 barriers of small molecules on Ru, Rh, Ir and NiAl, derived from measurements (three are those of functionals that match molecular beams, one of them RPBE), the mean absolute error was 0.41 eV (46% of the mean size) in rev-vdW-DF2, 0.50 (55%) in r²SCAN+rVV10, 0.35 (39%) in optB88-vdW and 0.16 (18%) in RPBE. On average rev-vdW-DF2 put the 7 from the gas 0.56 eV (77%) too low, the 5 splittings on the surface 0.29 eV (31%) too low and the 3 recombinations 0.28 eV (22%) too high. In rev-vdW-DF2, 29 differences between them of over 0.2 eV (0.87 on average) were 58% off, and 86% had the right sign. So rev-vdW-DF2 missed our pass mark (0.2 eV and 25%, with differences under 50% off and 85% right in sign). RPBE met it. Trends between faces are barely tested. No measured case had a halogen, a precursor or a large ligand, or was on Mo or a silicide.", "In all 26 whole reactions that were checked against tabulated enthalpies (of metal halides, carbonyls and RuO₄), all four methods put the way from the gaseous precursor to the film too far uphill, by a mean 1.6 to 1.9 eV a molecule (47% to 57% of the mean size). Their spread doesn't show this error, and how it's shared among the steps is unknown.", "A random 162 steps were searched again on PET-MAD alone, about three times as hard and from another seed. In rev-vdW-DF2 its top was over 0.1 eV lower (about 14% of a typical barrier) in 24, and that much higher in 11. Only 10 of the lower ones were converged saddles that lead to the products, and those were at most 0.5 eV lower.", "As a test of the program alone, VASP made r²SCAN+rVV10 single points on the same structures for 1099 steps of smaller fragments without spin. Its barriers differed from our DFT code's by a mean 0.004 eV (0.6% of their mean size), and by at most 0.03."], "outcome": "The top is a saddle that was converged on DFT's forces, with a negative curvature along its mode. DFT relaxations from its two sides gave the structures before and after it. Those could stop at 0.05 eV/Å, so either may be a shelf and no true minimum. The saddle's mode hardly changes the reacting Ni–F distance, so it's mainly another motion, such as a turn, a slide or an approach to the slab.", "top_above_the_reactants_eV": {"rev-vdW-DF2": 0.79, "r²SCAN+rVV10": 0.71, "optB88-vdW": 0.85, "RPBE": 1.04, "range": "0.33 eV, 39% of their mean size (0.14 eV without RPBE)"}, "reaction_energy_eV": {"rev-vdW-DF2": 0.37, "r²SCAN+rVV10": 0.33, "optB88-vdW": 0.4, "RPBE": 0.5, "range": "0.17 eV, 42% of their mean size (0.07 eV without RPBE)", "signs": "agree"}, "rates": {"about": "By transition-state theory, at kT/h over the highest in free energy of the top and the two sides, with no tunnelling, diffusion or count of equivalent paths. Where two fragments meet, a constant is per site, and is to be multiplied by both coverages. The adsorbate's atoms vibrate harmonically on a rigid slab, with imaginary modes and those under 50 cm⁻¹ raised to that, which understates the entropy of what is loosely bound.", "°C": [200, 300, 400], "forward": {"rev-vdW-DF2_zero_point_change_to_the_top_eV": -0.03, "rev-vdW-DF2_prefactor_over_the_top_at_300_°C_per_s": "1.2e+12", "log10_rate_constant_per_s": {"rev-vdW-DF2": [3.9, 5.3, 6.4], "r²SCAN+rVV10": [4.8, 6.1, 7.0], "optB88-vdW": [3.3, 4.9, 5.9], "RPBE": [1.3, 3.2, 4.5], "range": [3.5, 2.9, 2.5], "range_without_RPBE": [1.5, 1.2, 1.1]}}, "backward": {"rev-vdW-DF2_zero_point_change_to_the_top_eV": -0.03, "rev-vdW-DF2_prefactor_over_the_top_at_300_°C_per_s": "1.7e+12", "log10_rate_constant_per_s": {"rev-vdW-DF2": [8.0, 8.8, 9.3], "r²SCAN+rVV10": [8.4, 9.1, 9.6], "optB88-vdW": [7.7, 8.5, 9.1], "RPBE": [6.7, 7.7, 8.4], "range": [1.7, 1.4, 1.2], "range_without_RPBE": [0.7, 0.6, 0.5]}}}, "in_rev-vdW-DF2": {"apart": {"Ni(PF3)*": "Ni to 2 Al and 2 Ni", "Ni*": "Ni to 2 Al and 2 Ni", "PF3*": "P to 1 Ni"}, "along_the_path": {"before": {"eV_against_the_top_on_the_structures_mesh": -0.07, "parting_Ni1–F2_Å": 2.12, "bonded": "Ni to 2 Al and 2 Ni; P to 2 Al and 2 Ni"}, "top": {"eV_against_the_top_on_the_structures_mesh": 0.0, "parting_Ni1–F2_Å": 2.41, "bonded": "Ni to 2 Al and 2 Ni; P to 1 Al and 2 Ni"}, "after": {"eV_against_the_top_on_the_structures_mesh": -0.38, "parting_Ni1–F2_Å": 3.72, "bonded": "Ni to 2 Al and 2 Ni; P to 1 Ni"}}, "at_the_top": {"bonds_to_the_slab_Å": {"Ni1–Ni(s)": [2.32, 2.32], "Ni1–Al(s)": [2.42, 2.47], "P3–Ni(s)": [2.17, 2.44], "P3–Al(s)": [2.97]}, "own_bonds_Å": {"F2–P3": 1.66, "P3–F4": 1.6, "P3–F5": 1.61}, "bader_charge_e": -0.88, "bader_charges_e": {"Ni1": -0.52, "F2": -0.79, "P3": 2.04, "F4": -0.79, "F5": -0.81}, "work_function_eV": {"clean": 4.89, "with_it": 5.0}, "d_band_centre_of_the_bonded_atoms_when_clean_eV": -1.53, "largest_move_of_a_slab_atom_Å": 0.39, "wavenumbers_cm-1": "60i 40 61 115 142 156 173 185 197 312 348 473 606 739 749", "structure_Å": "Ni1 0.00 0.00 1.48; F2 1.53 1.34 2.77; P3 1.83 2.72 1.89; F4 2.98 3.14 2.93; F5 0.64 3.53 2.61; Al(s) -1.66 1.16 0.06; Al(s) 1.58 -1.14 0.03; Ni(s) 0.96 1.49 -0.02; Ni(s) -1.01 -1.33 -0.13; Al(s) -0.17 3.65 -0.10; Ni(s) 2.45 3.52 -0.02"}}, "run_times": ["a search for a fragment's poses with the learned potential PET-MAD (69 atoms): 589 s on 16 vCPUs (AMD EPYC).", "a search for a step's saddles with the learned potential PET-MAD (69 atoms): 1,644 s on 16 vCPUs (AMD EPYC).", "rev-vdW-DF2 search for a saddle and its ends in our DFT code, with the learned potential PET-MAD choosing the steps (69 atoms): 430 s on 16 vCPUs (AMD EPYC).", "rev-vdW-DF2 relaxation of a slab in our DFT code (64 atoms): 23 s on 16 vCPUs (AMD EPYC).", "rev-vdW-DF2 single point on a slab in our DFT code, with a search for lower electronic states, 3 runs (64 to 69 atoms): 12 to 204 s each on 16 vCPUs (AMD EPYC).", "r²SCAN+rVV10 single point on a slab in our DFT code, with a search for lower electronic states, 2 runs (64 to 69 atoms): 68 to 123 s each on 16 vCPUs (AMD EPYC).", "optB88-vdW single point on a slab in our DFT code, with a search for lower electronic states, 2 runs (64 to 69 atoms): 25 to 40 s each on 16 vCPUs (AMD EPYC).", "RPBE single point on a slab in our DFT code, with a search for lower electronic states, 2 runs (64 to 69 atoms): 17 to 36 s each on 16 vCPUs (AMD EPYC).", "searches for saddles and their ends with a learned potential, and not DFT (69 atoms): 35 s on one shared H100.", "rev-vdW-DF2 force constants of an adsorbate by finite differences in our DFT code (69 atoms): 338 s on 16 vCPUs (AMD EPYC)."]}